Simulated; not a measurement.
{"defect": "a vacancy of O", "place": "0.1 Å into the amorphous Al₂O₃ from interface 1, amorphous HfO₂ under amorphous Al₂O₃", "stack": "amorphous HfO₂ on amorphous Al₂O₃", "series": ["the O vacancy in a stack of amorphous HfO₂ on amorphous Al₂O₃, by its depth at interface 1, amorphous HfO₂ under amorphous Al₂O₃"], "model": "The clean cell has 250 atoms and is 11.0 × 11.0 Å in the plane. It repeats 12 Å of amorphous HfO₂ and 11 Å of amorphous Al₂O₃, with no vacuum. The periodic stack has 12 Å of amorphous HfO₂ and 11 Å of amorphous Al₂O₃, with two abrupt interfaces and no hydrogen. Both glasses were melted and quenched together, with walls to keep their cations from mixing, on the learned potential NEP89, and then annealed on the learned potential PET-MAD, while a restraint kept the layers from polarising along the normal. This one was chosen from 8 that r²SCAN relaxed, by their energies, gaps, built-in fields and odd coordinations. r²SCAN aged it by keeping whichever of 210 local disturbances lowered it, and relaxed its atoms and its period at a fixed area. It is one model of many possible local structures.", "method": "Plane-wave PAW DFT in our DFT code, with waves that fade out about a cutoff of 510 eV and end at 561, the one k-point (¼, ¼, ¼) and 0.01 eV of Gaussian smearing. The meta-GGA r²SCAN and the screened hybrid HSE06 each relaxed all the atoms, at a fixed lattice. The learned potential PET-MAD, which knows no charge, relaxed 38 starts near this site and proposed 4 forms. Rough neutral single points, and then the relaxed states' orbitals, suggested which charges could be stable with the Fermi level between about -0.2 and 5.6 eV on HSE06's scale below. No charge past ±4 was tried, nor past ±2 in a cell that differs from the clean one only by an O atom or an added H. r²SCAN relaxed the likeliest forms, and some that were built by rule, with the charge +2, +1, 0, −1 or −2. In each charge that it held, it also relaxed any new form among the lowest two that another learned potential found from those forms and 32 or more distortions. That search had two rounds, whose starts and forms are counted together, repeats included. The second had more and other distortions, and handed up to twice as many forms to r²SCAN. HSE06 relaxed the lowest of them and further starts, with the charge +2, +1, 0, −1 or −2. Each charge's lowest state was then solved again, in every functional, with a free spin and a search for lower electronic states. A charge counts only if it stays at the defect. Its periodic images are removed by this study's own solution of Komsa and Pasquarello's model, with a Gaussian charge and a fitted dipole between layers of calculated permittivity, lined up at the far atoms. As a check, HSE06 relaxed each state again in a cell of twice the area, without that search. A layer's band edges are calculated apart, in the same functional on a k-mesh, and lined up by the potential at its inner atoms. They are the bulk material's, and lack a thin layer's confinement, though a monolayer's are those of the lone sheet. A crystal's have r²SCAN's shift from spin–orbit coupling, which nothing else has, and a glass's lie in the tails of its bands. No energy has vibrations or temperature.", "known_errors": "Against 10 measured levels of dangling bonds at Si and SiC under SiO₂, HSE06 was 0.58 eV off on average (28% of the gap). That failed our check, as it did no better between like cases than predicting no change. On Si its +1/0 levels were on average 0.31 eV too low (28%), and its 0/−1 levels 0.13 eV too high (12%). On SiC those of a C adatom over a second-layer C, which may not be the measured centre, were 2.01 eV too high (62%). Against 46 measured levels of main-group defects in bulk crystals, placed in the middle of such stacks' channels, HSE06 gave a value for 43, and was 0.13 eV off on average (7% of the gap). That missed our marks, but beat predicting no change between like cases. Against 24 measured levels of transition metals placed likewise, HSE06 was 0.18 eV off on average (13% of the gap). That passed our check. Against 9 measured levels in insulators, which are less surely assigned, HSE06 gave a value for 7, and was 0.54 eV off on average (8% of the insulator's calculated gap), mostly too low. That missed our marks, but beat predicting no change between like cases. Against 36 measured valence offsets at insulators, HSE06 was 0.73 eV off on average (36% of their size), mostly too low. That missed our marks, but beat predicting no change between like cases. HSE06's isotropic hyperfine couplings were a median of 22% from 9 measured ones. That missed our marks, but beat predicting no change between like cases. This stack's HSE06 barrier for electrons from amorphous HfO₂ into amorphous Al₂O₃, as a mean over its interfaces, is 0.35 eV (126%) under the difference of their measured barriers on Si, and has the opposite sign, so which side's band edge is the higher is probably wrong here. A 4×4 k-mesh moved r²SCAN's formation energies of seven defects by up to 0.03 eV (about 1%) in a stack on Si that is 12 Å wide, and a Si vacancy's by 0.18 eV (about 5%) in one of 11 Å. The search for forms had one round unless the method says two, and it can miss a lower one, above all in a glass. After one round, a harder search put some charge over 0.1 eV lower in r²SCAN in 18 of 70 random defects, by 0.55 eV on average (19% of those formation energies) and up to 1.3. After two, a third round did so in 8 of 50 others, by 0.47 eV on average (23% of those formation energies) and up to 1.0. A state with fewer than two unpaired electrons had our DFT code's light search for lower electronic states, and its standard one lowered none of 180 such states. In 139 defects, VASP's r²SCAN levels on the same structures differed by 0.02 eV on average (0.8% of the first layer's HSE06 gap).", "notes": ["In HSE06's charge +2 every held start rebonded, so that the defect left the site at which it was made, or spread into the glass. A level to a charge that stayed includes that rearrangement, which needn't be undone when the carrier returns.", "In r²SCAN charge +1 lies 1.33 eV lower, by its relaxation alone, once the defect has moved to a site nearby, which isn't counted here.", "No vacancy was annealed. An ionic glass can close up around an ionised one, so charge +2 may reach lower forms, which would raise its levels. In two bulk cells of amorphous IGZO, anneals gained 0.5 to 0.9 eV, though much of that may have been the glass's own ageing.", "A level within about 1 eV of an edge of amorphous Al₂O₃ may be that of a carrier which the glass traps by itself, beside the defect.", "In HSE06 the conduction band of amorphous Al₂O₃ reaches into the gap of amorphous HfO₂, to 5.29 eV, so a level or a Fermi level over that lies in that band.", "At a level outside the gap of amorphous HfO₂, one of the two charges would in time give its carrier to those bands. It stays at the defect here, since this thin cell's gap is wider or its own atoms hold it."], "conventions": "Edges, levels and orbitals count from each functional's own valence edge of amorphous HfO₂, where that layer comes nearest to the defect. A formation energy has the Fermi level there, and exchanges atoms with O₂ molecules. Atoms keep their numbers in the clean stack. The near atoms' places count from the defect's centre, with z across the layers. Each is at its periodic image nearest that, so a bond may cross the cell's edge. An IAO charge is an atom's charge in our DFT code's intrinsic atomic orbitals. A distortion includes any shift of whole layers against each other, which so small a cell can exaggerate.", "the_site_in_the_clean_stack_in_HSE06": {"atoms": [{"atom": "O221", "bonds_angstrom": ["Al 1.810", "Hf 2.112", "Hf 2.121"], "bond_angles_degrees": [93.0, 116.5, 136.6], "iao_charge": -0.83}], "distances_between_its_neighbours_angstrom": [3.07, 3.34, 3.65]}, "band_edges_eV": {"HSE06": {"amorphous HfO₂": {"valence": 0.0, "conduction": 5.55}, "amorphous Al₂O₃": {"valence": -0.15, "conduction": 5.29}}, "HISS": {"amorphous HfO₂": {"valence": 0.0, "conduction": 6.36}, "amorphous Al₂O₃": {"valence": -0.23, "conduction": 6.28}}, "TASK": {"amorphous HfO₂": {"valence": 0.0, "conduction": 5.32}, "amorphous Al₂O₃": {"valence": -0.1, "conduction": 6.02}}, "r²SCAN": {"amorphous HfO₂": {"valence": 0.0, "conduction": 4.44}, "amorphous Al₂O₃": {"valence": -0.1, "conduction": 4.28}}}, "lowest held charges as the Fermi level rises through the gap of amorphous HfO₂": {"HSE06": ["+2", "−1", "−2"], "HISS": ["+2", "−1", "−2"], "TASK": ["+2", "−1", "−2"], "r²SCAN": ["+2", "−1"]}, "charge_transition_levels": [{"charges": "+2/+1", "eV": {"HSE06": 5.86, "HISS": 6.54, "TASK": 5.95, "r²SCAN": 5.03}, "against amorphous HfO₂": {"over the conduction edge": ["HSE06", "HISS", "TASK", "r²SCAN"]}, "in_HSE06": {"both_charges_can_be_the_lowest": false, "note": "The two charges differ in their bonds, so the distortion and any relaxation energy include that rebonding, which may have a barrier.", "from the edges of amorphous HfO₂, eV": {"over_valence": 5.86, "under_conduction": -0.31}, "from the edges of amorphous Al₂O₃, eV": {"over_valence": 6.01, "under_conduction": -0.57}, "at the fixed atoms of charge +1": {"vertical_level_eV": 2.33}, "eV in a cell of twice the area": 5.8}}, {"charges": "+2/−1", "eV": {"HSE06": 4.89, "HISS": 5.55, "TASK": 4.59, "r²SCAN": 4.09}, "against amorphous HfO₂": {"in the gap": ["HSE06", "HISS", "TASK", "r²SCAN"]}, "in_HSE06": {"both_charges_can_be_the_lowest": true, "mass_weighted_distortion_angstrom_root_u": 16.3, "note": "The two charges differ in their bonds, so the distortion and any relaxation energy include that rebonding, which may have a barrier.", "from the edges of amorphous HfO₂, eV": {"over_valence": 4.89, "under_conduction": 0.66}, "from the edges of amorphous Al₂O₃, eV": {"over_valence": 5.04, "under_conduction": 0.4}, "eV in a cell of twice the area": 4.86}}, {"charges": "+1/0", "eV": {"HSE06": 3.93, "HISS": 4.62, "TASK": 3.34, "r²SCAN": 3.17}, "against amorphous HfO₂": {"in the gap": ["HSE06", "HISS", "TASK", "r²SCAN"]}, "in_HSE06": {"both_charges_can_be_the_lowest": false, "mass_weighted_distortion_angstrom_root_u": 13.6, "note": "The two charges differ in their bonds, so the distortion and any relaxation energy include that rebonding, which may have a barrier.", "from the edges of amorphous HfO₂, eV": {"over_valence": 3.93, "under_conduction": 1.63}, "from the edges of amorphous Al₂O₃, eV": {"over_valence": 4.07, "under_conduction": 1.36}, "at the fixed atoms of charge +1": {"vertical_level_eV": 5.25, "relaxation_energy_eV": 1.32}, "at the fixed atoms of charge 0": {"vertical_level_eV": 2.15, "relaxation_energy_eV": 1.78}, "eV in a cell of twice the area": 3.88}}, {"charges": "0/−1", "eV": {"HSE06": 4.88, "HISS": 5.5, "TASK": 4.48, "r²SCAN": 4.06}, "against amorphous HfO₂": {"in the gap": ["HSE06", "HISS", "TASK", "r²SCAN"]}, "in_HSE06": {"both_charges_can_be_the_lowest": false, "mass_weighted_distortion_angstrom_root_u": 4.2, "from the edges of amorphous HfO₂, eV": {"over_valence": 4.88, "under_conduction": 0.67}, "from the edges of amorphous Al₂O₃, eV": {"over_valence": 5.03, "under_conduction": 0.4}, "at the fixed atoms of charge 0": {"vertical_level_eV": 5.64}, "at the fixed atoms of charge −1": {"vertical_level_eV": 3.8, "relaxation_energy_eV": 1.08}, "eV in a cell of twice the area": 4.9}}, {"charges": "−1/−2", "eV": {"HSE06": 5.53, "HISS": 6.28, "TASK": 5.17}, "against amorphous HfO₂": {"in the gap": ["HSE06", "HISS", "TASK"]}, "in_HSE06": {"both_charges_can_be_the_lowest": true, "mass_weighted_distortion_angstrom_root_u": 3.7, "from the edges of amorphous HfO₂, eV": {"over_valence": 5.53, "under_conduction": 0.02}, "from the edges of amorphous Al₂O₃, eV": {"over_valence": 5.68, "under_conduction": -0.24}, "at the fixed atoms of charge −2": {"vertical_level_eV": 4.64, "relaxation_energy_eV": 0.89}, "eV in a cell of twice the area": 5.59}}], "U = E(q+1) + E(q−1) − 2E(q), in eV, by q": {"0": {"HSE06": 0.96, "HISS": 0.88, "TASK": 1.13, "r²SCAN": 0.89}, "−1": {"HSE06": 0.65, "HISS": 0.78, "TASK": 0.69}}, "charge_states": [{"charge": "+2", "formation_energy_eV": {"HSE06": -3.1, "HISS": -4.0, "r²SCAN": -1.23}, "in_HSE06": {"net_spin_moment_mu_B": 0, "atoms": [{"atom": "Al123", "bonds_angstrom": {"O188": 1.827, "O100": 1.827, "O50": 1.86, "O116": 1.953, "O201": 2.017}, "iao_charge": 1.27, "iao_charge_in_the_clean_stack": 1.27}, {"atom": "Hf2", "bonds_angstrom": {"O226": 2.001, "O48": 2.004, "O247": 2.014, "O210": 2.057, "O50": 2.117}, "iao_charge": 1.61, "iao_charge_in_the_clean_stack": 1.58}, {"atom": "Hf15", "bonds_angstrom": {"O103": 1.976, "O44": 1.99, "O179": 1.998, "O50": 2.077, "O226": 2.169}, "iao_charge": 1.59, "iao_charge_in_the_clean_stack": 1.58}, {"atom": "Hf17", "bonds_angstrom": {"O197": 2.008, "O201": 2.046, "O85": 2.065, "O210": 2.12, "O81": 2.227, "O93": 2.352}, "iao_charge": 1.67, "iao_charge_in_the_clean_stack": 1.66}, {"atom": "O50", "bonds_angstrom": {"Al123": 1.86, "Hf15": 2.077, "Hf2": 2.117}, "bond_angles_degrees": [98.6, 116.3, 143.1], "iao_charge": -0.81, "iao_charge_in_the_clean_stack": -0.83}, {"atom": "Hf40", "bonds_angstrom": {"O90": 2.054, "O104": 2.054, "O89": 2.077, "O47": 2.102, "O179": 2.201, "O111": 2.243, "O226": 2.729}, "iao_charge": 1.58, "iao_charge_in_the_clean_stack": 1.58}], "distances_across_the_defect_angstrom": {"Hf2–Hf15": 3.18, "Al123–Hf2": 3.38, "Al123–Hf15": 3.74}, "new_bonds_angstrom": {"Hf8–O90": 2.28, "Hf40–O111": 2.24, "O50–Al123": 1.86}, "broken_bonds_angstrom": {"Hf17–O50": 3.42, "Hf40–O50": 4.82}, "largest_move_of_a_host_atom_angstrom": {"within 5 Å": 2.45, "beyond": 0.54}, "included_correction_for_periodic_images_eV": 0.09, "near_atoms_angstrom": {"O50": [-0.1, 0.12, -0.17], "Al123": [-0.47, 0.67, 1.57], "Hf2": [1.52, 1.09, -1.13], "Hf15": [-0.92, -0.83, -1.82], "O116": [1.17, -0.06, 2.35], "O201": [-2.12, 1.55, 0.83], "O226": [0.82, 0.1, -2.72], "O210": [0.24, 2.7, -1.08], "O245": [-2.48, -1.13, 1.08], "O100": [0.35, 2.27, 1.88], "O247": [3.05, 0.55, 0.06], "O82": [2.33, -1.84, -1.12], "O188": [-1.23, -0.08, 3.05], "O103": [0.08, -2.42, -2.43], "O208": [-0.94, -3.01, 1.36], "O44": [-2.29, -2.23, -1.5], "Al131": [3.33, -1.22, 0.12], "Hf17": [-1.74, 3.12, -0.44], "O179": [-1.62, -0.32, -3.62], "O48": [2.62, 2.56, -1.94], "O85": [-2.94, 2.57, -2.02], "O81": [-1.1, 4.5, 1.18], "Hf40": [-0.52, 1.12, -4.87], "O104": [0.5, 2.76, -4.18], "O93": [-1.06, 4.48, -2.23], "O197": [-3.31, 4.23, 0.13], "O90": [0.73, -0.42, -5.4], "O47": [-2.28, 2.26, -4.73], "O89": [-1.8, 0.07, -6.13], "O111": [-0.01, 2.21, -6.76]}}, "change of HSE06's formation energy in a cell of twice the area, eV": 0.1}, {"charge": "+1", "formation_energy_eV": {"HSE06": 2.76, "HISS": 2.54, "r²SCAN": 3.8}, "in_HSE06": {"net_spin_moment_mu_B": 1, "atoms": [{"atom": "Al123", "bonds_angstrom": {"O188": 1.794, "O100": 1.806, "O201": 1.938, "O116": 1.993, "Hf2": 3.366}, "iao_charge": 1.0, "iao_charge_in_the_clean_stack": 1.27}, {"atom": "Hf2", "bonds_angstrom": {"O48": 1.992, "O226": 2.011, "O247": 2.073, "O210": 2.089, "O50": 2.175, "Al123": 3.366}, "iao_charge": 1.49, "iao_charge_in_the_clean_stack": 1.58}, {"atom": "Hf15", "bonds_angstrom": {"O179": 1.935, "O50": 1.994, "O44": 2.011, "O103": 2.071, "O226": 2.138}, "iao_charge": 1.52, "iao_charge_in_the_clean_stack": 1.58}, {"atom": "Hf40", "bonds_angstrom": {"O90": 1.995, "O104": 2.068, "O47": 2.074, "O89": 2.092, "O111": 2.137, "O179": 2.249}, "iao_charge": 1.56, "iao_charge_in_the_clean_stack": 1.58}, {"atom": "O50", "bonds_angstrom": {"Hf15": 1.994, "Hf17": 2.132, "Hf2": 2.175}, "bond_angles_degrees": [99.8, 106.2, 153.6], "iao_charge": -0.76, "iao_charge_in_the_clean_stack": -0.83}, {"atom": "O226", "bonds_angstrom": {"Hf2": 2.011, "Hf8": 2.131, "Hf15": 2.138}, "bond_angles_degrees": [100.0, 100.5, 144.5], "iao_charge": -0.75, "iao_charge_in_the_clean_stack": -0.76}], "distances_across_the_defect_angstrom": {"Hf2–Hf15": 3.19, "Al123–Hf2": 3.37, "Al123–Hf15": 4.05}, "new_bonds_angstrom": {"Hf40–O111": 2.14}, "broken_bonds_angstrom": {"Hf40–O50": 3.81, "Hf40–O226": 3.4}, "largest_move_of_a_host_atom_angstrom": {"within 5 Å": 0.82, "beyond": 0.78}, "hirshfeld_spins": {"Al123": 0.3, "Hf2": 0.24, "Hf15": 0.08, "O50": 0.06}, "hyperfine_couplings_MHz": [{"atom": "Al123", "isotope": "Al-27", "isotropic": 476.5, "principal_values": [453.7, 454.7, 521.0]}, {"atom": "Hf2", "isotope": "Hf-177", "isotropic": 150.5, "principal_values": [137.9, 140.9, 172.7]}, {"atom": "O116", "isotope": "O-17", "isotropic": -69.1, "principal_values": [-82.9, -62.5, -62.0]}, {"atom": "O50", "isotope": "O-17", "isotropic": -30.2, "principal_values": [-45.8, -22.7, -22.3]}], "localised_orbitals": [{"eV": 2.93, "spin": "up", "filling": 1.0, "share_on_the_near_atoms": 0.9, "largest_shares": {"Al123": 0.31, "Hf2": 0.17, "O50": 0.1, "O116": 0.08}}, {"eV": 4.96, "spin": "down", "filling": 0.0, "share_on_the_near_atoms": 0.79, "largest_shares": {"Al123": 0.2, "Hf2": 0.15, "Hf15": 0.08, "O50": 0.07}}, {"eV": 5.54, "spin": "up", "filling": 0.0, "share_on_the_near_atoms": 0.62, "largest_shares": {"Hf2": 0.2, "Hf15": 0.11, "O226": 0.05, "Hf17": 0.04}}], "included_correction_for_periodic_images_eV": 0.0, "near_atoms_angstrom": {"O50": [-0.84, 1.16, -1.29], "Al123": [-0.54, 0.73, 1.74], "Hf2": [1.31, 1.26, -1.01], "Hf15": [-1.0, -0.69, -2.02], "O226": [1.01, -0.11, -2.45], "O116": [1.14, -0.07, 2.46], "O201": [-2.13, 1.56, 1.0], "O245": [-2.46, -1.12, 1.12], "O247": [2.93, 0.52, 0.06], "O100": [0.32, 2.29, 2.01], "O210": [0.47, 3.16, -0.77], "O82": [2.45, -2.03, -1.19], "O188": [-1.27, -0.11, 3.16], "Hf17": [-1.63, 2.98, -0.53], "O208": [-0.93, -3.03, 1.35], "O103": [-0.01, -2.46, -2.42], "O44": [-2.38, -2.05, -1.47], "Al131": [3.31, -1.22, 0.07], "O48": [2.57, 2.49, -1.96], "O179": [-1.61, -0.35, -3.83], "Hf8": [1.75, -1.92, -3.3], "O104": [0.46, 2.73, -4.2], "Hf40": [-0.66, 1.24, -5.1], "O90": [0.6, -0.19, -5.69], "O47": [-2.42, 2.28, -4.79], "O89": [-1.95, 0.08, -6.27], "O111": [-0.08, 2.35, -6.83]}}, "change of HSE06's formation energy in a cell of twice the area, eV": 0.04}, {"charge": "0", "formation_energy_eV": {"HSE06": 6.68, "HISS": 7.16, "r²SCAN": 6.97}, "in_HSE06": {"net_spin_moment_mu_B": 0, "atoms": [{"atom": "Al123", "bonds_angstrom": {"O100": 1.854, "O188": 1.868, "O116": 1.976, "O201": 2.108, "Hf2": 3.189}, "iao_charge": 0.72, "iao_charge_in_the_clean_stack": 1.27}, {"atom": "Hf2", "bonds_angstrom": {"O48": 1.999, "O226": 2.04, "O210": 2.059, "O247": 2.095, "O50": 2.349, "Al123": 3.189}, "iao_charge": 1.44, "iao_charge_in_the_clean_stack": 1.58}, {"atom": "Hf15", "bonds_angstrom": {"O179": 1.991, "O44": 2.017, "O103": 2.063, "O50": 2.083, "O226": 2.255}, "iao_charge": 1.46, "iao_charge_in_the_clean_stack": 1.58}], "distances_across_the_defect_angstrom": {"Hf2–Hf15": 3.1, "Al123–Hf2": 3.19, "Al123–Hf15": 3.56}, "largest_move_of_a_host_atom_angstrom": {"within 5 Å": 0.16, "beyond": 0.05}, "localised_orbitals": [{"eV": 2.64, "spin": "both", "filling": 1.0, "share_on_the_near_atoms": 0.9, "largest_shares": {"Al123": 0.33, "Hf2": 0.16, "Hf15": 0.14, "O201": 0.05}}, {"eV": 5.56, "spin": "both", "filling": 0.0, "share_on_the_near_atoms": 0.66, "largest_shares": {"Hf15": 0.23, "Hf2": 0.21, "O226": 0.06}}], "included_correction_for_periodic_images_eV": 0.0, "near_atoms_angstrom": {"Al123": [-0.39, 0.6, 1.52], "Hf2": [1.29, 1.23, -1.12], "Hf15": [-1.03, -0.74, -1.72], "O50": [-0.91, 1.33, -1.95], "O116": [1.19, -0.1, 2.47], "O201": [-2.15, 1.52, 0.81], "O226": [0.92, -0.07, -2.64], "O247": [2.91, 0.54, 0.02], "O100": [0.33, 2.24, 2.0], "O245": [-2.58, -1.18, 1.09], "O210": [0.43, 3.07, -0.77], "O188": [-1.23, -0.11, 3.03], "O82": [2.4, -1.99, -1.21], "O103": [-0.03, -2.44, -2.32], "Hf17": [-1.68, 2.95, -0.61], "O208": [-0.97, -3.04, 1.35], "Al131": [3.29, -1.2, 0.05], "O44": [-2.43, -2.17, -1.45], "O179": [-1.71, -0.58, -3.58], "O48": [2.57, 2.51, -1.97]}}, "change of HSE06's formation energy in a cell of twice the area, eV": 0.0}, {"charge": "−1", "formation_energy_eV": {"HSE06": 11.57, "HISS": 12.66, "r²SCAN": 11.04}, "in_HSE06": {"net_spin_moment_mu_B": 1, "atoms": [{"atom": "Al123", "bonds_angstrom": {"O100": 1.859, "O188": 1.881, "O116": 2.004, "O201": 2.137, "Hf2": 3.039}, "iao_charge": 0.7, "iao_charge_in_the_clean_stack": 1.27}, {"atom": "Hf2", "bonds_angstrom": {"O210": 2.095, "O48": 2.122, "O247": 2.125, "O226": 2.208, "O50": 2.255, "Al123": 3.039}, "iao_charge": 1.24, "iao_charge_in_the_clean_stack": 1.58}, {"atom": "Hf15", "bonds_angstrom": {"O179": 2.03, "O44": 2.041, "O50": 2.07, "O103": 2.077, "O226": 2.249}, "iao_charge": 1.36, "iao_charge_in_the_clean_stack": 1.58}], "distances_across_the_defect_angstrom": {"Hf2–Hf15": 2.95, "Al123–Hf2": 3.04, "Al123–Hf15": 3.6}, "largest_move_of_a_host_atom_angstrom": {"within 5 Å": 0.26, "beyond": 0.09}, "hirshfeld_spins": {"Hf2": 0.47, "Hf15": 0.28}, "hyperfine_couplings_MHz": [{"atom": "Hf15", "isotope": "Hf-177", "isotropic": 81.3, "principal_values": [63.9, 72.0, 108.0]}, {"atom": "Al123", "isotope": "Al-27", "isotropic": -58.4, "principal_values": [-69.2, -59.0, -47.0]}, {"atom": "Hf2", "isotope": "Hf-177", "isotropic": 29.7, "principal_values": [4.6, 30.2, 54.3]}, {"atom": "O100", "isotope": "O-17", "isotropic": -21.1, "principal_values": [-26.2, -18.6, -18.6]}], "localised_orbitals": [{"eV": 2.78, "spin": "up", "filling": 1.0, "share_on_the_near_atoms": 0.9, "largest_shares": {"Al123": 0.31, "Hf2": 0.18, "Hf15": 0.14}}, {"eV": 3.06, "spin": "down", "filling": 1.0, "share_on_the_near_atoms": 0.91, "largest_shares": {"Al123": 0.37, "Hf2": 0.15, "Hf15": 0.12, "O201": 0.06}}, {"eV": 4.22, "spin": "up", "filling": 1.0, "share_on_the_near_atoms": 0.88, "largest_shares": {"Hf2": 0.37, "Hf15": 0.23, "O226": 0.07, "Al123": 0.06}}, {"eV": 6.07, "spin": "down", "filling": 0.0, "share_on_the_near_atoms": 0.38, "largest_shares": {"Hf2": 0.13, "Hf15": 0.1, "Hf17": 0.04, "Hf11": 0.03}}], "included_correction_for_periodic_images_eV": 0.07, "near_atoms_angstrom": {"Al123": [-0.41, 0.66, 1.53], "Hf2": [1.16, 1.17, -1.02], "Hf15": [-0.97, -0.75, -1.73], "O50": [-0.94, 1.31, -1.84], "O116": [1.18, -0.08, 2.52], "O201": [-2.23, 1.55, 0.87], "O247": [2.88, 0.53, 0.05], "O226": [0.83, -0.02, -2.85], "O245": [-2.64, -1.19, 1.12], "O100": [0.28, 2.29, 2.11], "O210": [0.41, 3.11, -0.75], "O188": [-1.25, -0.1, 3.04], "O82": [2.41, -1.95, -1.26], "Hf17": [-1.68, 2.92, -0.58], "O103": [0.01, -2.48, -2.36], "O208": [-0.99, -3.04, 1.35], "Al131": [3.28, -1.19, 0.04], "O44": [-2.42, -2.15, -1.44], "O179": [-1.72, -0.58, -3.61], "O48": [2.53, 2.52, -1.93]}}, "change of HSE06's formation energy in a cell of twice the area, eV": 0.01}, {"charge": "−2", "formation_energy_eV": {"HSE06": 17.1, "HISS": 18.93}, "in_HSE06": {"net_spin_moment_mu_B": 0, "atoms": [{"atom": "Al123", "bonds_angstrom": {"O100": 1.875, "O188": 1.909, "O201": 1.956, "O116": 2.287, "Hf2": 2.92}, "iao_charge": 0.67, "iao_charge_in_the_clean_stack": 1.27}, {"atom": "Hf2", "bonds_angstrom": {"O210": 2.121, "O247": 2.162, "O50": 2.203, "O48": 2.228, "O226": 2.316, "Al123": 2.92}, "iao_charge": 1.04, "iao_charge_in_the_clean_stack": 1.58}, {"atom": "Hf15", "bonds_angstrom": {"O44": 2.04, "O179": 2.046, "O103": 2.062, "O50": 2.107, "O226": 2.232}, "iao_charge": 1.31, "iao_charge_in_the_clean_stack": 1.58}], "distances_across_the_defect_angstrom": {"Al123–Hf2": 2.92, "Hf2–Hf15": 2.92, "Al123–Hf15": 3.62}, "largest_move_of_a_host_atom_angstrom": {"within 5 Å": 0.37, "beyond": 0.21}, "localised_orbitals": [{"eV": 3.24, "spin": "both", "filling": 1.0, "share_on_the_near_atoms": 0.91, "largest_shares": {"Al123": 0.35, "Hf2": 0.18, "Hf15": 0.1, "O201": 0.06}}, {"eV": 4.98, "spin": "both", "filling": 1.0, "share_on_the_near_atoms": 0.89, "largest_shares": {"Hf2": 0.33, "Hf15": 0.21, "Hf17": 0.08, "Al123": 0.06}}], "included_correction_for_periodic_images_eV": 0.28, "near_atoms_angstrom": {"Al123": [-0.6, 0.81, 1.46], "Hf2": [1.04, 1.17, -0.93], "Hf15": [-0.96, -0.79, -1.76], "O50": [-0.94, 1.32, -1.87], "O116": [1.17, -0.11, 2.58], "O247": [2.84, 0.53, 0.09], "O201": [-2.33, 1.56, 0.95], "O226": [0.82, -0.04, -2.89], "O245": [-2.69, -1.2, 1.13], "O100": [0.23, 2.32, 2.2], "O188": [-1.28, -0.06, 3.02], "O210": [0.43, 3.2, -0.78], "Hf17": [-1.61, 2.87, -0.58], "O82": [2.44, -1.97, -1.28], "Al131": [3.25, -1.19, 0.05], "O103": [0.0, -2.5, -2.39], "O208": [-1.01, -3.04, 1.36], "O44": [-2.44, -2.14, -1.43], "O48": [2.52, 2.51, -1.93], "O179": [-1.75, -0.58, -3.64]}}, "change of HSE06's formation energy in a cell of twice the area, eV": 0.07}], "to_add_to_HSE06's_formation_energies_eV": {"with O from amorphous Al₂O₃ that is in equilibrium with the element Al": -5.0}, "charges_tried_and_not_held": {"r²SCAN": {"−2": "an electron lay in the stack's own empty states, wholly or in part"}}, "agreement_of_the_functionals": {"formation_energies_of_one_sign": "5 of 5"}, "run_times": ["r²SCAN relaxation in our DFT code, 11 runs (249 to 250 atoms): 68 to 1,061 s each on 16 vCPUs (AMD EPYC, Intel Xeon).", "search of the defect's forms with the learned potential PET-MAD, 2 runs (249 atoms): 289 to 444 s each on 16 vCPUs (AMD EPYC, Intel Xeon).", "r²SCAN single point with a search for lower states in our DFT code, 5 runs (249 to 250 atoms): 233 to 792 s each on 16 vCPUs (AMD EPYC, Intel Xeon, Intel Xeon 6975P-C).", "r²SCAN rough single points on the proposed forms in our DFT code (249 atoms): 78 s on 16 vCPUs (AMD EPYC).", "relaxations with a learned potential, and not DFT, 8 runs (249 atoms): 6 to 17 s each on one shared H100.", "HSE06 relaxation in our DFT code, 4 runs (249 to 250 atoms): 485 to 2,405 s each on 16 vCPUs (AMD EPYC).", "HSE06 single point with a search for lower states in our DFT code (250 atoms): 50 s on one H200.", "HSE06 relaxation in our DFT code, 2 runs (249 atoms): 589 to 700 s each on 32 vCPUs (AMD EPYC).", "HSE06 single point with a search for lower states in our DFT code, 11 runs (249 atoms): 928 to 3,118 s each on 32 vCPUs (AMD EPYC, AMD EPYC 9755, Intel Xeon).", "HISS single point with a search for lower states in our DFT code, 5 runs (249 atoms): 851 to 2,491 s each on 32 vCPUs (AMD EPYC, Intel Xeon).", "HISS single point with a search for lower states in our DFT code (250 atoms): 88 s on one H200.", "TASK single point with a search for lower states in our DFT code, 6 runs (249 to 250 atoms): 205 to 1,926 s each on 16 vCPUs (AMD EPYC, Intel Xeon).", "HSE06 relaxation in our DFT code (500 atoms): 27 s on one H200.", "HSE06 relaxation in our DFT code, 5 runs (499 atoms): 49 to 123 s each on one H100."]}